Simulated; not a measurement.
{"formula": "Zn4SeS3", "space_group": "P-43m", "property": "point defect", "of": {"defect": "interstitial H"}, "method": {"name": "HSE06 supercell at one k-point, with the atoms relaxed from where r²SCAN left them after a search in PBEsol, and corrected for its size, with r²SCAN's changes of energy in a larger supercell of 96 atoms", "program": "VASP 6.6.1, with our DFT code for the band gap and the permittivities, and pydefect 0.10.1 for the correction", "known_error": "Hydrogen's levels were 0.09 eV from measured ones on average in eight semiconductors, though in wide gaps it came out deep where a shallow state is also seen; those tests had no larger supercell and no relaxation in the hybrid."}, "notes": ["Only its likeliest places were calculated, so a lower one may have been missed. Only the nearest neighbours are listed, so longer bonds may be left out.", "The remaining notes are on the crystal's structure and ground state.", "The gap in r²SCAN is typically 20 to 30% too narrow, by our tests."], "caution": "Some of these results are doubtful; see the notes after them.", "values": {"host_band_gap_eV": 3.06, "stable_charges": [1, -1], "transition_levels": [{"charges": "+1/-1", "above_valence_band_eV": 1.98, "below_conduction_band_eV": 1.08}]}, "structure": {"cell": {"a": 5.459}, "sites": [["Zn", "4e", 0.2563, 0.2563, 0.2563], ["Se", "1a", 0, 0, 0], ["S", "3c", 0, 0.5, 0.5]], "relaxed_in": "r²SCAN", "starting_structure": "an ordered model of a disordered alloy, made by putting other elements into a structure from the Materials Project or the Crystallography Open Database and relaxing it with the learned potential PET-OMat"}, "ground_state": {"method": "r²SCAN", "program": "our DFT code", "energy_above_hull_meV_per_atom": 8, "magnetic_order": "none"}, "notes_on_the_results": {"notes": ["Charges from +1 to −1 were calculated, in a supercell of 48 atoms whose images lie 9.5 Å apart. There, at one mean-value k-point, away from Γ, VASP relaxed 16 defect structures with PBEsol, and then, with r²SCAN, the best at each charge that the defect held. A relaxation stops, often at its first step in the second functional, once it is predicted to gain under 4 meV more in the first or 8 meV in the second, and that gain is counted. One that runs out of steps may have up to 50 meV left. The size correction (after Kumagai and Oba) uses a static permittivity of 8.8.", "VASP then relaxed the perfect cell and four of the defect's structures in HSE06, on the same lattice. The perfect cell's atoms moved by up to 0.01 Å, which gained 0.00 eV, and the defect's structures were given the same moves beforehand. The valence-band top is the perfect cell's highest level, moved by r²SCAN's step from its k-point to the true top. The gap of 3.06 eV is HSE06's by our DFT code on r²SCAN's structure, plus the 0.03 eV by which relaxing widened it at the cell's k-point.", "With r²SCAN, VASP also relaxed the states that are stable or nearly so in a larger supercell, of 96 atoms whose images lie 13.4 Å apart, and corrected them likewise. That changed their energies by −0.02 eV at +1, −0.02 eV at 0 and −0.03 eV at −1. HSE06 wasn't run in that cell, and its energies at those charges are given the same changes.", "As the Fermi level rises through the gap, the defect's charge goes from +1 to −1. (+1/−1) lies 1.98 eV above the valence-band top and 1.08 eV below the conduction-band bottom. It takes more than one electron at once (negative U), and there the charge 0 lies 0.71 eV higher.", "Counting from the valence-band top, the study from r²SCAN's energies, in HSE06's gap of 3.03 eV on r²SCAN's structure, has (+1/−1) at 1.89 eV.", "At a charge of +1, it has 1 S at 1.35 Å, and one Zn atom has moved 0.8 Å away from it. At a charge of −1, it has 3 Zn at 1.89 to 1.93 Å.", "The defect's own relaxation in HSE06 gained 0.02 eV at +1, 0.01 eV at 0 and 0.00 eV at −1.", "From H₂ gas at 1000 K and 1 bar, whatever else that would form, H⁺ costs 0.37 eV with the Fermi level at the valence-band top.", "HSE06 often makes so wide a gap too narrow, by a few tenths of an eV or, in the widest, by over 2 eV, so levels may lie further from one edge or both than is given, and one just inside the true gap may be missed."]}, "run_times": {"this_property": ["Our DFT code, r²SCAN single point (8 atoms, 54 k-points): 4 s on 4 vCPUs (AMD EPYC).", "Our DFT code, HSE06 single point with band energies (8 atoms, 54 k-points, bands at 1 k-point): 17 s on 16 vCPUs (AMD EPYC).", "Our DFT code, r²SCAN single point with band energies (8 atoms, 108 k-points, bands at 4 k-points): 7 s on 4 vCPUs (AMD EPYC).", "Our DFT code, r²SCAN DFPT Γ-point phonons, permittivity and Born charges with their ground state (8 atoms, 5×5×5 k-mesh, 5×5×5 k-mesh for the density and further k-points of its own for the field's response): 19 s on 16 vCPUs (AMD EPYC).", "pydefect, finite-size charge corrections, 24 runs: 1 to 3 s each on 4 vCPUs, summing to 52 s.", "Its runs, timed or not, include those on the perfect crystal, and the semilocal search for the defect's structures."]}}